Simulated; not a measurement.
{"formula": "La2Au2Zn", "space_group": "C2/m", "property": "electric field gradients and quadrupole couplings", "method": {"name": "r²SCAN", "program": "dft", "known_error": "These runs use's own PAW data, which differ from the ground state's."}, "notes": ["The gradients are for atoms at rest. Vzz is the tensor's principal value of largest size. A coupling is the size of eQVzz/h, for the isotope's tabulated quadrupole moment Q (Stone, IAEA, INDC(NDS)-0833, 2021). A site's number counts its element's sites in the structure's order.", "Spin–orbit coupling is left out, which can move the gradients at and beside Au. In our tests it moved some heavy elements' by next to nothing, and Bi's in Bi₂Se₃ by over half."], "caution": "Some of these results are doubtful; see the notes after them.", "structure": {"cell": {"a": 11.028, "b": 4.511, "c": 11.294, "beta": 117.26}, "sites": [["La", "4i", 0.0194, 0, 0.3456], ["La", "4i", 0.1884, 0, 0.1115], ["Au", "4i", 0.3508, 0, 0.4279], ["Au", "4i", 0.4767, 0, 0.1196], ["Zn", "4i", 0.278, 0, 0.653]], "relaxed_in": "r²SCAN", "starting_structure": "a calculated one from the Alexandria database"}, "values": {"sites": {"La1": {"Vzz_1e21_V_per_m2": -5.49, "asymmetry": 0.78, "isotope": "139La", "quadrupole_coupling_size_MHz": 27.3, "highest_NQR_line_MHz": 5.48}, "La2": {"Vzz_1e21_V_per_m2": 6.93, "asymmetry": 0.74, "isotope": "139La", "quadrupole_coupling_size_MHz": 34.5, "highest_NQR_line_MHz": 6.96}, "Au1": {"Vzz_1e21_V_per_m2": 21.5, "asymmetry": 0.38, "Vzz_axis": "along c", "isotope": "197Au", "quadrupole_coupling_size_MHz": 284, "highest_NQR_line_MHz": 146}, "Au2": {"Vzz_1e21_V_per_m2": -18.5, "asymmetry": 0.06, "Vzz_axis": "at 23° to its shortest bond (to Zn)", "isotope": "197Au", "quadrupole_coupling_size_MHz": 245, "highest_NQR_line_MHz": 123}, "Zn": {"Vzz_1e21_V_per_m2": 5.29, "asymmetry": 0.48, "isotope": "67Zn", "quadrupole_coupling_size_MHz": 15.6, "highest_NQR_line_MHz": 4.5}}}, "ground_state": {"method": "r²SCAN", "program": "dft", "energy_above_hull_meV_per_atom": 40, "magnetic_order": "none"}, "notes_on_the_results": {"notes": ["By Löwdin's projections in the DFT code, Au1's d orbitals hold 9.62 electrons, and dxy + dx²−y² − (dxz + dyz)/2 − dz² is 0.00, with z along the axis of Vzz; Au2's d orbitals hold 9.59 electrons, and dxy + dx²−y² − (dxz + dyz)/2 − dz² is −0.01, with z along the axis of Vzz. These counts move charge from anions to cations, so they compare only between sites with like neighbours, and to about 0.03 electron. A positive imbalance makes Vzz more positive, but uneven p orbitals, which aren't counted, often outweigh it.", "The gradient at Au1 and Au2 is less sure than the known error says. Those of linear gold(I) were 11 to 38% too small, and those of square-planar gold(III) up to 1.9 mm/s off, most of all where the measured one is near zero.", "At La1, La2 and Zn, a coarser mesh of k-points may change the gradient by up to a quarter, or by 0.04 × 10²¹ V/m² where it is small."]}, "run_times": {"this_property": ["r²SCAN single point with electric field gradients (10 atoms, 1,620 k-points): 2.1 min on 16 vCPUs (Intel Xeon).", "r²SCAN single point with electric field gradients on a coarser k-mesh as a check (10 atoms, 960 k-points): 71 s on 16 vCPUs (Intel Xeon).", "r²SCAN single point (10 atoms, 450 k-points): 23 s on 16 vCPUs (AMD EPYC).", "Together these used 59 vCPU-minutes."]}}